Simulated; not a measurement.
{"formula": "Y3Mg3Ag2", "space_group": "P-62m", "property": "Bader charges", "method": {"name": "r²SCAN, with Bader's analysis of the density", "program": "our DFT code", "known_error": "In our tests on over 100 crystals, our DFT code's and VASP's mean charges of an element differed by 0.01 e in the median, and by about 0.3 e at most, in perchlorates, where our DFT code's match a calculation with all the electrons."}, "notes": ["A Bader charge is not an oxidation state: in a salt it's usually smaller, and in an alloy it also counts how the atoms share the space.", "Our own script averages the atoms' charges, and gives any maximum of the density on a bond between two like atoms of a non-metal or metalloid to those atoms.", "Electrons between the atoms, as in an electride, count as an atom's unless the density has a maximum there."], "structure": {"cell": {"a": 7.859, "c": 3.814}, "sites": [["Y", "3f", 0.4166, 0, 0], ["Mg", "3g", 0.7691, 0, 0.5], ["Ag", "2d", "1/3", "2/3", 0.5]], "relaxed_in": "r²SCAN", "starting_structure": "a calculated one from the Alexandria database"}, "values": {"mean_charges_e": {"Y": 1.43, "Mg": 0.33, "Ag": -2.63}, "mean_basin_volumes_Å3": {"Y": 19.7, "Mg": 21.5, "Ag": 40.2}}, "ground_state": {"method": "r²SCAN", "program": "our DFT code", "energy_above_hull_meV_per_atom": 64, "magnetic_order": "none"}, "run_times": {"this_property": ["Our DFT code, r²SCAN single point with Bader charges (8 atoms, 637 k-points): 34 s on 4 vCPUs (AMD EPYC)."]}}